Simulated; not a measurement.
{"formula": "AgGa6Al5", "space_group": "C2/m", "property": "Bader charges", "method": {"name": "r²SCAN, with Bader's analysis of the density", "program": "our DFT code", "known_error": "In our tests on over 100 crystals, our DFT code's and VASP's mean charges of an element differed by 0.01 e in the median, and by about 0.3 e at most, in perchlorates, where our DFT code's match a calculation with all the electrons."}, "notes": ["A Bader charge is not an oxidation state: in a salt it's usually smaller, and in an alloy it also counts how the atoms share the space.", "Our own script averages the atoms' charges, and gives any maximum of the density on a bond between two like atoms of a non-metal or metalloid to those atoms.", "Electrons between the atoms, as in an electride, count as an atom's unless the density has a maximum there."], "caution": "The crystal's structure or ground state is in some doubt; see the notes after the results.", "structure": {"cell": {"a": 8.186, "b": 9.42, "c": 5.54, "beta": 102.98}, "sites": [["Ag", "2a", 0, 0, 0], ["Ga", "4i", 0.255, 0, 0.7488], ["Ga", "8j", 0.2474, 0.3321, 0.7469], ["Al", "2d", 0, 0.5, 0.5], ["Al", "4g", 0, 0.3299, 0], ["Al", "4h", 0, 0.1617, 0.5]], "relaxed_in": "r²SCAN", "starting_structure": "a calculated one from the Alexandria database"}, "values": {"mean_charges_e": {"Ag": -0.32, "Ga": -0.75, "Al": 0.97}, "mean_basin_volumes_Å3": {"Ag": 19.3, "Ga": 21.1, "Al": 12.5}}, "ground_state": {"method": "r²SCAN", "program": "our DFT code", "energy_above_hull_meV_per_atom": 117, "magnetic_order": "none"}, "notes_on_the_results": {"notes": ["The remaining notes are on the crystal's structure and ground state.", "Started from a learned potential's guess instead, DFT relaxes the crystal into another form, with space group C2/m and 16.71 Å³ per atom, which is 12 meV per atom lower, and which the energy above the hull doesn't count."]}, "run_times": {"this_property": ["Our DFT code, r²SCAN single point with Bader charges (12 atoms, 432 k-points): 16 s on 16 vCPUs (Intel Xeon)."]}}